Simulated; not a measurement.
{"formula": "K2MnZr2Te6", "space_group": "C2/m", "property": "altermagnetism and spin splitting", "method": {"name": "r²SCAN+rVV10", "program": "dft", "known_error": "Its classing of a given order agreed with a second analysis for all 137 antiferromagnets in our tests, so it is as sure as the calculated order and structure."}, "notes": ["These values belong to the calculated collinear order, which may well not be the real one, and another order would have others.", "The values leave out spin–orbit coupling.", "The remaining notes are on the crystal's structure and ground state.", "Without a U, the gap in r²SCAN+rVV10 of a compound with moments on an open d shell can be several times too narrow.", "With spin–orbit coupling a gap in r²SCAN+rVV10 is usually too narrow, so it needn't be nearer the real one than the gap without.", "r²SCAN+rVV10 can choose the wrong magnetic order, or give one to a crystal that really has none."], "caution": "The crystal's structure or ground state is in some doubt; see the notes after the results.", "structure": {"cell": {"a": 7.206, "b": 12.488, "c": 8.61, "beta": 106.3}, "sites": [["K", "4g", 0, 0.1664, 0], ["Mn", "2c", 0, 0, 0.5], ["Zr", "4h", 0, 0.332, 0.5], ["Te", "4i", 0.2706, 0, 0.2998], ["Te", "8j", 0.2351, 0.165, 0.7005]], "relaxed_in": "r²SCAN+rVV10", "starting_structure": "a calculated one from the Alexandria database"}, "values": {"is_altermagnet": false, "largest_spin_moment_within_a_sphere_μB": 4.44}, "ground_state": {"method": "r²SCAN+rVV10", "program": "dft", "energy_above_hull_meV_per_atom": 26, "magnetic_order": "antiferromagnetic"}, "notes_on_the_results": {"notes": ["In the calculated order, spins are opposed in 2/3 of the Mn–Mn pairs at 7.21 Å and in all at 8.61 Å. The real crystal's pattern can be another.", "It isn't an altermagnet, since a translation takes one spin's atoms to the other's, which makes the two spins' bands the same at every k-point. None of the orders that were searched is one.", "The remaining notes are on the crystal's structure and ground state.", "The ground state's band edges weren't searched for again with spin–orbit coupling, so its gap with that may be too wide."]}}